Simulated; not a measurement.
{"formula": "Yb6Fe23", "space_group": "Fm-3m", "property": "Bader charges", "method": {"name": "r²SCAN, with Bader's analysis of an all-electron density by linearised augmented plane waves (LAPW), on the structure that was relaxed by PAW", "program": "The DFT code, after a first analysis in the DFT code", "known_error": "LAPW is used since a first analysis by PAW showed a very flat density between the atoms. There a small change of the density can create, remove or multiply the electrons outside the atoms, and the DFT code warns that even a small error or strain can change an atom's charge by over 1 e. We give no figure for LAPW's own error, and these values are for one functional, one volume and one k-mesh, and for its default basis. A larger basis can still change or remove a faint maximum."}, "notes": ["Sites are numbered by element in the order of the structure's list, and are given only where an element's atoms differ by 0.05 e or more.", "A Bader charge is not an oxidation state: in a salt it's usually smaller, and in an alloy it also counts how the atoms share the space.", "Our own script averages the atoms' charges, and gives any maximum of the density on a bond between two like atoms of a non-metal or metalloid to those atoms.", "Electrons between the atoms, as in an electride, count as an atom's unless the density has a maximum there.", "The values leave out spin–orbit coupling.", "The remaining notes are on the crystal's structure and ground state.", "r²SCAN binds trivalent Yb too weakly, by about 0.6 eV for each Yb atom beyond its usual error, and divalent YbCl₂ by 0.4, in our tests against measurement. It also puts Yb's filled 4f levels too high, which narrows the gap of a compound of divalent Yb or closes it. r²SCAN puts the magnetic metals Cr, Fe and Co too low in energy beside many of their compounds, so one that has been made can seem unstable, most of all where that element is among its competing phases.", "r²SCAN can give a metal moments that are too large, or that the real one lacks, and can choose the wrong order."], "structure": {"cell": {"a": 12.016}, "sites": [["Yb", "24e", 0.2909, 0, 0], ["Fe", "4a", 0, 0, 0], ["Fe", "24d", 0, 0.25, 0.25], ["Fe", "32f", 0.1216, 0.1216, 0.1216], ["Fe", "32f", 0.3241, 0.3241, 0.3241]], "relaxed_in": "r²SCAN", "starting_structure": "a measured one from the Crystallography Open Database"}, "values": {"mean_charges_e": {"Yb": 1.23, "Fe": -0.32}, "charges_of_unlike_sites_e": {"Fe1": -0.47, "Fe2": -0.41, "Fe3": -0.19, "Fe4": -0.36}, "mean_basin_volumes_Å3": {"Yb": 16.6, "Fe": 14.5}, "electrons_outside_the_atoms_per_formula_unit": 0.03}, "ground_state": {"method": "r²SCAN", "program": "dft", "energy_above_hull_meV_per_atom": 68, "magnetic_order": "ferromagnetic"}, "notes_on_the_results": {"notes": ["The density has maxima away from the nuclei, whose 0.03 electrons per formula unit belong to no atom.", "The cell's one such maximum is faint: on the way to a nearby nucleus the density falls by only 0.5%. The charges of a formula unit's atoms add up to the electrons outside the atoms, and so depend on it too.", "No other run in this record confirms LAPW's figures.", "The LAPW run was spin-polarised, and its cell of 29 atoms ended with an absolute magnetisation of 73.73 μB, for the first analysis's 73.48."]}, "run_times": {"this_property": ["r²SCAN single point with Bader charges (29 atoms, 6×6×6 k-mesh, spin-polarised): 4.3 min on 16 vCPUs (Intel Xeon).", "r²SCAN all-electron LAPW single point with Bader charges (29 atoms, 6×6×6 k-mesh, spin-polarised): 12 min on 16 vCPUs (Intel Xeon).", "Together these used 4.4 vCPU-hours."]}}